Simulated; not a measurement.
{"formula": "Mo4Ni2C", "space_group": "Fd-3m", "property": "electric field gradients and quadrupole couplings", "method": {"name": "r²SCAN", "program": "our DFT code", "known_error": "In our tests on 74 crystals, 83 quadrupole couplings of various elements lay typically 10% from the measured ones, and within 25% four times in five, though small ones can be far off."}, "notes": ["The gradients are for atoms at rest. Vzz is the tensor's principal value of largest size. A coupling is the size of eQVzz/h, for the isotope's tabulated quadrupole moment Q (Stone, IAEA, INDC(NDS)-0833, 2021). A site's number counts its element's sites in the structure's order.", "The gradient at Ni is less sure than the known error says. In our repeats of gradients over 0.3 × 10²¹ V/m² that passed our other checks, our DFT code's and VASP's sizes differed by over a quarter at 17 of 48 sites of Ni and 12 of 44 of Ir, against 4% of all others."], "caution": "Some of these results are doubtful; see the notes after them.", "structure": {"origin_choice": 2, "cell": {"a": 11.235}, "sites": [["Mo", "16c", 0, 0, 0], ["Mo", "48f", 0.4353, 0.125, 0.125], ["Ni", "32e", 0.2073, 0.2073, 0.2073], ["C", "16d", 0.5, 0.5, 0.5]], "relaxed_in": "r²SCAN", "starting_structure": "a calculated one from the Materials Project"}, "values": {"sites": {"Mo1": {"Vzz_1e21_V_per_m2": 1.22, "asymmetry": 0.0, "Vzz_axis": "along ⟨111⟩", "isotope": "95Mo", "quadrupole_coupling_size_MHz": 0.646, "highest_NQR_line_MHz": 0.194}, "Mo2": {"Vzz_1e21_V_per_m2": -6.21, "asymmetry": 0.18, "Vzz_axis": "along ⟨110⟩", "isotope": "95Mo", "quadrupole_coupling_size_MHz": 3.31, "highest_NQR_line_MHz": 0.986}, "Ni": {"Vzz_1e21_V_per_m2": -2.01, "asymmetry": 0.0, "isotope": "61Ni", "quadrupole_coupling_size_MHz": 7.88, "highest_NQR_line_MHz": 3.94}, "C": {"Vzz_1e21_V_per_m2": -0.01}}}, "ground_state": {"method": "r²SCAN", "program": "our DFT code", "energy_above_hull_meV_per_atom": 0, "magnetic_order": "none"}, "notes_on_the_results": {"notes": ["By Löwdin's projections, Mo1's d orbitals hold 5.33 electrons, and dxy + dx²−y² − (dxz + dyz)/2 − dz² is −0.04, with z along the axis of Vzz; Mo2's d orbitals hold 5.21 electrons, and dxy + dx²−y² − (dxz + dyz)/2 − dz² is +0.21, with z along the axis of Vzz. These counts move charge from anions to cations, so they compare only between sites with like neighbours, and to about 0.03 electron. A positive imbalance makes Vzz more positive, but uneven p orbitals, which aren't counted, often outweigh it.", "At Ni and C, a coarser mesh of k-points may change the gradient by up to a quarter, or by 0.04 × 10²¹ V/m² where it is small.", "At C the asymmetry comes out as 0.00. Only Vzz is given as a value, and it shows only that the gradient is near zero, since in a metal so small a one may be mostly the k-mesh's noise."]}, "run_times": {"this_property": ["Our DFT code, r²SCAN single point with electric field gradients (28 atoms, 7×7×7 k-mesh): 14 s on 16 vCPUs (AMD EPYC).", "Our DFT code, r²SCAN single point with electric field gradients (28 atoms, 6×6×6 k-mesh): 31 s on 4 vCPUs (AMD EPYC).", "Our DFT code, r²SCAN single point (28 atoms, 7×7×7 k-mesh): 22 s on 16 vCPUs (AMD EPYC).", "Together these used 12 vCPU-minutes."]}}